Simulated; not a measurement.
{"formula": "Sr5Bi2O2", "space_group": "P4/mmm", "property": "Seebeck coefficient against doping and temperature", "of": {"carriers": "holes"}, "method": {"name": "Boltzmann equation at a constant relaxation time, on HSE06's bands with spin–orbit coupling, as our own script fitted them to its levels and r²SCAN's", "program": "The DFT code and BoltzTraP2 26.3.1", "known_error": "In our tests on 16 doped crystals with gaps under 1 eV in r²SCAN, it missed 66 measured coefficients by 20 μV/K in the median, and nine in ten by under 70. Our checks add no k-points between the lines that a note describes, so a value can occasionally be off by several times what they show, above all where many bands cross near an edge, as in a supercell."}, "notes": ["Each mass is that of one parabolic band with as many holes and the same conductivity or Seebeck coefficient. Those are of the holes alone, and count the undoped crystal's own among them.", "The values without an axis are for grains of all orientations side by side.", "While one sign of carrier conducts, the coefficient depends on how the relaxation time changes with energy, and not on its length. The second set of values has scattering in proportion to the density of states, which in doped crystals missed measurements by more, nearly always falling short, and sometimes had the wrong sign.", "Doping only moves the Fermi level in the static crystal's bands, which is crude at 10²¹ per cm³. Phonon drag and polarons are left out, and whether the crystal can be so doped or so heated isn't calculated.", "The remaining notes are on the crystal's structure and ground state.", "The ground state's two gaps alone don't show whether spin–orbit coupling has inverted the bands.", "Without spin–orbit coupling, the gap in r²SCAN+rVV10 of a compound of Pb, Bi or Po can be far wider than the real one, as it is in PbTe and Bi₂Te₃.", "With spin–orbit coupling a gap in r²SCAN+rVV10 is usually too narrow, unless the bands are inverted, so it needn't be nearer the real one than the gap without."], "caution": "Some of these results are doubtful; see the notes after them.", "structure": {"cell": {"a": 5.063, "c": 10.015}, "sites": [["Sr", "1a", 0, 0, 0], ["Sr", "4i", 0, 0.5, 0.2794], ["Bi", "1c", 0.5, 0.5, 0], ["Bi", "1d", 0.5, 0.5, 0.5], ["O", "2g", 0, 0, 0.2404]], "relaxed_in": "r²SCAN+rVV10", "starting_structure": "a calculated one from the Alexandria database"}, "values": {"net_doping_per_cm3": [1e+18, 1e+19, 1e+20, 1e+21], "seebeck_coefficient_microvolt_per_K": {"300 K": [288, 125, 60, null], "600 K": [411, 231, 109, null], "900 K": [352, 304, 152, null]}, "seebeck_coefficient_with_scattering_by_density_of_states_microvolt_per_K": {"300 K": [228, 62, 14, null], "600 K": [320, 136, 31, null], "900 K": [286, 196, 56, null]}, "seebeck_coefficient_by_axis_microvolt_per_K": {"a": {"300 K": [286, 121, 55, null], "600 K": [403, 221, 102, null], "900 K": [434, 295, 144, null]}, "c": {"300 K": [311, 158, 77, null], "600 K": [466, 289, 135, null], "900 K": [91, 349, 180, null]}}, "conductivity_over_relaxation_time_1e18_per_ohm_m_s": {"300 K": [0.15, 1.3, 9.4, null], "600 K": [0.12, 1.1, 8.9, null], "900 K": [0.13, 0.97, 8.0, null]}, "conductivity_over_relaxation_time_by_axis_1e18_per_ohm_m_s": {"a": {"300 K": [0.21, 1.8, 11, null], "600 K": [0.16, 1.5, 10, null], "900 K": [0.15, 1.2, 9.4, null]}, "c": {"300 K": [0.043, 0.42, 6.2, null], "600 K": [0.047, 0.49, 5.8, null], "900 K": [0.093, 0.52, 5.4, null]}}, "undoped_seebeck_coefficient_microvolt_per_K": {"300 K": 34, "600 K": -20, "900 K": -23}, "undoped_seebeck_coefficient_with_scattering_by_density_of_states_microvolt_per_K": {"300 K": 380, "600 K": 113, "900 K": 18}, "undoped_seebeck_coefficient_by_axis_microvolt_per_K": {"a": {"300 K": 812, "600 K": 430, "900 K": 299}, "c": {"300 K": -1011, "600 K": -543, "900 K": -364}}, "undoped_conductivity_over_relaxation_time_1e18_per_ohm_m_s": {"300 K": 4.6e-06, "600 K": 0.0058, "900 K": 0.083}, "undoped_conductivity_over_relaxation_time_by_axis_1e18_per_ohm_m_s": {"a": {"300 K": 3.9e-06, "600 K": 0.0047, "900 K": 0.064}, "c": {"300 K": 5.9e-06, "600 K": 0.0081, "900 K": 0.12}}, "undoped_carriers_of_each_sign_per_cm3": {"300 K": 15000000000000.0, "600 K": 2.3e+16, "900 K": 3.9e+17}, "fermi_level_below_the_valence_band_top_eV": {"300 K": [-0.02, 0.07, 0.24, null], "600 K": [-0.11, 0.02, 0.22, null], "900 K": [-0.22, -0.05, 0.18, null]}, "conductivity_mass_in_electron_masses": {"300 K": [0.18, 0.21, 0.3, null], "600 K": [0.23, 0.25, 0.32, null], "900 K": [0.28, 0.29, 0.35, null]}, "seebeck_mass_in_electron_masses": {"300 K": [0.2, 0.22, 0.44, null], "600 K": [0.27, 0.29, 0.43, null], "900 K": [0.34, 0.36, 0.45, null]}, "highest_power_factor_over_relaxation_time_1e10_W_per_m_K2_s": {"300 K": 3.4, "600 K": 11, "900 K": 19}, "doping_at_that_power_factor_per_cm3": {"300 K": 9e+19, "600 K": 1e+20, "900 K": 2e+20}, "seebeck_coefficient_at_that_power_factor_microvolt_per_K": {"300 K": 62, "600 K": 103, "900 K": 128}, "with_a_coefficient_of_at_least_100_microvolt_per_K": {"highest_power_factor_over_relaxation_time_1e10_W_per_m_K2_s": {"300 K": 2.2}, "doping_at_that_power_factor_per_cm3": {"300 K": 2e+19}, "seebeck_coefficient_at_that_power_factor_microvolt_per_K": {"300 K": 100}}, "gap_of_these_bands_eV": 0.63}, "ground_state": {"method": "r²SCAN+rVV10", "program": "dft", "energy_above_hull_meV_per_atom": 61, "magnetic_order": "none"}, "notes_on_the_results": {"notes": ["The bands are r²SCAN's, corrected by a fit to HSE06's own levels at 42 k-points. Near the edges the fit misses a point that is left out of it by about 4 meV, on average.", "The bands have a gap of 0.63 eV, against a gap of 0.47 eV in r²SCAN with spin–orbit coupling.", "Within 0.3 eV of their top, the valence bands have maxima at Γ (one valley) and at Γ (one valley, 0.16 eV lower).", "The sums count the calculated bands' states within 1.2 eV of the band edges, with BoltzTraP2's limit on the Fermi function's argument (fd._FD_XMAX) set to 60. For the second set, our script finds the mean squared velocity at each energy in bins of 0.005 meV, on up to eight randomly shifted k-meshes.", "BoltzTraP2 interpolated the bands from 560 k-points that symmetry leaves distinct, and misses further points near the edges by about 1 meV. The crystal's lattice planes lie up to 10.0 Å apart, so each k-point near a band edge was put on a line of 16 across the zone, at right angles to those planes. As a check, the sums were repeated with lines of half as many, and with a Fourier series that is smoother from one line to the next, each time with other random shifts. That changes the given tables of Seebeck coefficients and conductivities by 2% or less, with a coefficient's size taken as at least 86 μV/K and at most 500.", "The undoped crystal's own electrons and holes change the coefficient by 10 μV/K or more up to 10¹⁸ per cm³ at 900 K, and the second set's often at heavier doping and lower temperature too. Those values hang on the gap, and on giving electrons and holes the same relaxation time.", "The undoped values hang on the gap, and the coefficient above all on the assumption that electrons and holes have the same relaxation time. At 600 and 900 K the two sets disagree even in its sign, so the bands alone don't settle it. At 300 and 600 K they hold only for a perfect crystal, since a real one's defects can outnumber so few carriers.", "A null Seebeck coefficient at one doping is where the Fermi level would lie over 0.5 eV beyond the gap, which wasn't calculated.", "The highest power factor is sought among the dopings of 10¹⁷ to 10²¹ per cm³ that give the coefficient the carriers' own sign, and leave the Fermi level within 0.5 eV of the gap. At 300 K its coefficient is under 100 μV/K in size, so the carriers' own conduction of heat would leave a poor thermoelectric."]}, "run_times": {"this_property": ["r²SCAN single point, 2 runs (9 atoms): 6 s (75 k-points) and 7 s (144 k-points) on 4 vCPUs (AMD EPYC).", "r²SCAN single point with band energies, 2 runs (9 atoms, 100 k-points): 7 s (bands at 3 k-points) and 15 s (bands at 70 k-points) on 4 vCPUs (AMD EPYC).", "r²SCAN+SOC single point with band energies, 6 runs (9 atoms, 64 k-points): from 8 s (bands at 6 k-points) to 18 s (bands at 45 k-points) on 16 vCPUs (AMD EPYC), summing to 76 s.", "Gaussian-process model of a hybrid's correction to the bands, 3 runs: 1 s each on 4 vCPUs (AMD EPYC), summing to 3 s.", "HSE06+SOC single point with band energies, 2 runs (9 atoms, 18 k-points, light settings): 69 s (bands at 20 k-points) and 75 s (bands at 16 k-points) on 16 vCPUs (AMD EPYC).", "r²SCAN+SOC single point with band energies, 3 runs (9 atoms, 64 k-points, bands at 149 k-points): 30 to 98 s each on 16 vCPUs (Intel Xeon), summing to 2.8 min.", "BoltzTraP2, band interpolation and Boltzmann transport, 3 runs (9 atoms, 6 bands): from 13 s (393 irreducible k-points) to 15 s (560 irreducible k-points) on 4 vCPUs (AMD EPYC), summing to 41 s.", "BoltzTraP2, band interpolation and search for valleys (9 atoms, 6 bands, 119 irreducible k-points): 4 s on 4 vCPUs (AMD EPYC).", "Together these used 1.8 vCPU-hours."]}}